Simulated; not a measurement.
{"formula": "Ti8C3Sb2N3", "space_group": "P-3m1", "property": "plasma frequency and Fermi velocity", "method": {"name": "r²SCAN", "program": "The DFT code and BoltzTraP2 26.3.1", "known_error": "In our tests on 28 metals, its plasma frequencies missed the measured ones by 13% in the median and were mostly too high, most of all in the magnets Fe and FeSn, at 1.7 and 2.6 times the measured."}, "notes": ["BoltzTraP2 interpolated the bands from 940 irreducible k-points. The sums over the Fermi surface are at 300 K, without spin–orbit coupling. The plasma frequency is Drude's, unscreened. All electrons are taken to have one mean free path λ, which isn't calculated. Correlations that make electrons heavier are left out."], "values": {"plasma_frequency_eV": 3.8, "rms_fermi_velocity_1e5_m_per_s": 3.52, "resistivity_times_mean_free_path_1e-16_ohm_m2": 14.2, "lowest_plasma_frequency_eV": 2.62, "highest_plasma_frequency_eV": 4.28, "resistivity_times_mean_free_path_along_best_axis_1e-16_ohm_m2": 11.6, "resistivity_times_mean_free_path_along_worst_axis_1e-16_ohm_m2": 25.2}, "structure": {"cell": {"a": 3.118, "c": 23.091}, "sites": [["Ti", "2c", 0, 0, 0.1547], ["Ti", "2c", 0, 0, 0.3503], ["Ti", "2d", "1/3", "2/3", 0.0517], ["Ti", "2d", "1/3", "2/3", 0.4474], ["C", "1a", 0, 0, 0], ["C", "2d", "1/3", "2/3", 0.8908], ["Sb", "2d", "1/3", "2/3", 0.2526], ["N", "1b", 0, 0, 0.5], ["N", "2d", "1/3", "2/3", 0.6038]], "relaxed_in": "r²SCAN", "starting_structure": "a calculated one from the Open Quantum Materials Database"}, "ground_state": {"method": "r²SCAN", "program": "dft", "energy_above_hull_meV_per_atom": 92, "magnetic_order": "none"}, "notes_on_the_results": {"notes": ["The plasma frequency is 4.28 eV in the ab plane and 2.62 along c, with a root mean square of 3.80. On their own k-mesh, these sums have 0.54 states per eV and atom at the Fermi level.", "The resistivity times λ is 11.6 × 10⁻¹⁶ Ω m² in the ab plane and 25.2 along c, with a harmonic mean of 14.2."]}, "run_times": {"this_property": ["r²SCAN single point with band energies, 7 runs (16 atoms, 338 k-points): from 10 s (bands at 128 k-points) to 31 s (bands at 940 k-points) on 16 vCPUs, summing to 2.2 min.", "BoltzTraP2, band interpolation and Boltzmann transport, 4 runs (16 atoms): from 6 s (8 bands, 54 irreducible k-points) to 12 s (10 bands, 940 irreducible k-points) on 4 vCPUs (AMD EPYC), summing to 34 s.", "Together these used 37 vCPU-minutes."]}}